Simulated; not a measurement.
{"formula": "Pb2ZrTiO6", "space_group": "I4mm", "property": "lattice thermal conductivity", "of": {"temperature_K": 300}, "method": {"name": "the phonons' Boltzmann equation with three-phonon, four-phonon and isotope scattering, and wave-like tunnelling between branches, on forces from r²SCAN", "program": "The DFT code, phono3py 4.13 and FourPhonon 1.3, with our own scripts for the force constants", "known_error": "In our tests near 300 K, some in PBEsol, crystals that were too anharmonic for this method or had imaginary modes came out at 0.3 to 4 times the measured value."}, "notes": ["The conductivity is the ordered model's. Scattering by disorder is left out, so the disordered alloy's may be several times lower, above all where it mixes unlike masses.", "Wavevectors q are in the reciprocal axes of the conventional cell.", "The vibrations are calculated without spin–orbit coupling, which can shift them with such heavy atoms.", "The remaining notes are on the crystal's structure and ground state.", "The gap in r²SCAN is typically 20 to 30% too narrow, by our tests."], "caution": "Some of these results are doubtful; see the notes after them.", "values": {"conductivity_W_per_m_K": null}, "structure": {"cell": {"a": 5.679, "c": 8.428}, "sites": [["Pb", "4b", 0, 0.5, 0], ["Zr", "2a", 0, 0, 0.2235], ["Ti", "2a", 0, 0, 0.7208], ["O", "2a", 0, 0, 0.4527], ["O", "2a", 0, 0, 0.9351], ["O", "8c", 0.2427, 0.2427, 0.6829]], "relaxed_in": "r²SCAN", "starting_structure": "an ordered model of a disordered alloy, made by putting other elements into a structure from the Materials Project or the Crystallography Open Database and relaxing it with the learned potential PET-OMat"}, "ground_state": {"method": "r²SCAN", "program": "dft", "energy_above_hull_meV_per_atom": 31, "magnetic_order": "none"}, "notes_on_the_results": {"notes": ["The conductivity isn't settled, since at 300 K the calculated widths of its phonons are on average 16.6% of their frequencies, counting none as over 100%, and we trust this perturbation theory only up to 8%. Without four-phonon scattering, whose calculated rates are unsure once they are so high, the mean width would be 10.6%. The fitted force constants give no imaginary phonon.", "The solution itself came to 1.24 W/(m K), as a mean over directions. That and the figures below may be far off, and count as no values. In our tests, crystals that were too anharmonic mostly came out at 0.4 to 0.9 times their measured conductivities, but CuI at 4 times. The force constants were fitted to the forces in 128 randomly displaced supercells, with Born charges found by perturbation theory with r²SCAN.", "By direction, the solution came to 1.41 W/(m K) in the plane of a and b, and 0.89 along c.", "The heat capacity is 2.51 MJ/(m³ K). In displacements as large as classical thermal motion's, the cubic forces are 15% of the harmonic ones. The strongest bonds set that figure, which says little of a loosely held atom. Over all the modes, most of which carry little heat, the phonons' widths are on average 16.6% of their frequencies, and would be 10.6% without four-phonon scattering. Four-phonon collisions make 26% of the scattering of those that carry the heat.", "Half of the heat is carried by phonons below 165 cm⁻¹, and nine tenths below 432, in a spectrum that reaches 805. Half is carried by free paths of over 0.61 nm, in modes that hold 12% of the heat capacity. Half is carried by phonons that are faster than 2.4 km/s, and half by those that live longer than 0.27 ps. These medians follow whichever modes still carry the heat, so more scattering can raise them.", "By frequency, in steps of 100 cm⁻¹ from zero, the shares of the heat are 30, 31, 18, 8, 6 and 4%, with 4% above 600. By branch, counted from the lowest at each wavevector, the first 6 carry 1, 12, 1, 6, 4 and 4%, and the other 24 together 72%.", "These are the 8 modes with the largest shares of the heat on this mesh of 810 wavevectors, each with its number of equivalent wavevectors, its frequency, speed and lifetime, and their joint share: branch 2 at q = (1/9, 0, 0), ×4, 18 cm⁻¹, 2.7 km/s, 16 ps, 4.8%; branch 4 at q = (1/9, 0, 0), ×4, 36 cm⁻¹, 5.0 km/s, 2.5 ps, 2.7%; branch 2 at q = (1/9, 1/9, 0), ×4, 25 cm⁻¹, 2.5 km/s, 7.9 ps, 1.8%; branch 2 at q = (1/9, 1/9, 1/5), ×8, 24 cm⁻¹, 2.2 km/s, 3.6 ps, 1.3%; branch 5 at q = (0, 0, 1/5), ×2, 38 cm⁻¹, 4.5 km/s, 1.9 ps, 1.0%; branch 17 at q = (1/9, 0, 1/5), ×8, 270 cm⁻¹, 8.6 km/s, 0.22 ps, 0.8%; branch 2 at q = (1/9, 0, 1/5), ×8, 19 cm⁻¹, 1.9 km/s, 2.2 ps, 0.7%; branch 4 at q = (1/9, 1/9, 0), ×4, 47 cm⁻¹, 4.0 km/s, 1.0 ps, 0.6%. The modes nearest Γ also stand for the longer waves that the mesh misses, so their shares, and those of the lowest frequencies, depend on the mesh. The four-phonon rates are sampled at random, so the lifetime and share of a mode that is scattered mostly that way can be far off.", "It would be 21% higher without four-phonon scattering, the same with one isotope of each element, and 1% lower by relaxation times, which treat every collision as resisting the flow. Tunnelling between modes gives 51% of it, or 0.63 W/(m K), which is left out of the shares of the heat above. Tunnelling isn't calculated again for any figure in grains, with one isotope or without four-phonon scattering. Our own correction for the longest sound waves, which phono3py's mesh samples poorly, gives 2% of the conductivity. In grains of 100 nm, whose walls scatter every phonon, it is 1.22 W/(m K), or 98% as much.", "At 300 K its phonons are strongly damped. Heat then also shifts their frequencies, which is left out, and can change the value by a third or more.", "Its harmonic spectrum, by frozen waves, leaves it unsettled whether any mode is imaginary. The lowest came out at 12i cm⁻¹ at Γ.", "The remaining notes are on the crystal's structure and ground state.", "Another structure of this formula, one from the Materials Project in space group P4mm, lies 10 meV per atom below the crystal."]}, "run_times": {"this_property": ["Drawing of randomly displaced supercells: 1 s on 4 vCPUs (AMD EPYC).", "r²SCAN single point, 90 runs: from 12 s (30 atoms, 9 k-points) to 31 s (40 atoms, 12 k-points) on 4 vCPUs (AMD EPYC), summing to 31 min.", "r²SCAN single point, 42 runs (50 atoms): from 7 s (2×2×2 k-mesh) to 14 s (12 k-points) on 16 vCPUs (AMD EPYC), summing to 7.0 min.", "r²SCAN DFPT permittivity and Born charges with their ground state (10 atoms, 75 k-points, 75-point k-mesh for the density and further k-points of its own for the field's response): 12 s on 4 vCPUs (AMD EPYC).", "phono3py and FourPhonon, phonon Boltzmann transport with three-phonon scattering and randomly sampled four-phonon processes, after a fit of force constants to given forces (10 atoms, 810 three-phonon q-points): 2.1 min on 16 vCPUs (AMD EPYC).", "Together these used 4.5 vCPU-hours."]}}